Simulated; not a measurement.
{"formula": "Ba2LaInO5", "space_group": "Cmc2_1", "property": "second-order optical susceptibility", "method": {"name": "r²SCAN perturbation theory to third order, for the electrons at low frequency with the ions held", "program": "The DFT code, with our own scripts for the figures over directions", "known_error": "In our tests on 17 crystals with gaps over 1.5 eV in r²SCAN, a main entry was typically 15% from the one measured with infrared light and at worst 3 times it, in NaNO₂, and small entries were far rougher."}, "notes": ["The response has local fields but no excitons, and keeps r²SCAN's own gap, which is about 3.0 eV on its k-mesh, though a mesh can miss the band edges.", "d is half of χ⁽²⁾, in Voigt's notation with x, y and z along a, b and c. Symmetry, and Kleinman's at low frequency, gives the entries that aren't listed, and all change sign in the inverted crystal.", "A powder's d is Kurtz and Perry's root mean square over orientations, which ignores phase matching. The largest d is a size, without its sign.", "Miller's ratio is the powder's d over the cube of the mean linear susceptibility.", "The remaining notes are on the crystal's structure and ground state.", "The gap in r²SCAN is typically 20 to 30% too narrow, by our tests."], "structure": {"cell": {"a": 3.704, "b": 14.863, "c": 11.48}, "sites": [["Ba", "4a", 0, 0.1029, 0], ["Ba", "4a", 0, 0.1366, 0.3992], ["La", "4a", 0, 0.2174, 0.6815], ["In", "4a", 0, 0.4775, 0.2341], ["O", "4a", 0, 0.0491, 0.6519], ["O", "4a", 0, 0.2786, 0.043], ["O", "4a", 0, 0.3267, 0.3053], ["O", "4a", 0, 0.3774, 0.6946], ["O", "4a", 0, 0.4903, 0.91]], "relaxed_in": "r²SCAN", "starting_structure": "a calculated one from the Alexandria database"}, "values": {"powder_d_pm_per_V": 1.33, "largest_d_with_pump_and_harmonic_polarised_alike_pm_per_V": 2.27, "light_polarised_for_that_d": "at θ = 54° from z and φ = 0° from x", "d_pm_per_V": {"d31": -1.92, "d32": 1.0, "d33": -0.27}, "refractive_indices_for_light_polarised": {"along a": 2.068, "along b": 2.061, "along c": 1.979}, "miller_ratio_pm_per_V": 0.043}, "ground_state": {"method": "r²SCAN", "program": "dft", "energy_above_hull_meV_per_atom": 53, "magnetic_order": "none"}, "run_times": {"this_property": ["r²SCAN DFPT Raman tensors and χ⁽²⁾ with their ground state (18 atoms, 12 k-points, 81-point k-mesh for the density and further k-points of its own for the field's response): 3.5 min on 16 vCPUs (Intel Xeon)."]}}